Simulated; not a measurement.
{"formula": "Rb2CeCoO4", "space_group": "I-4", "property": "refractive index and optical absorption", "method": {"name": "r²SCAN+U by independent particles, moved to HSE06's gap, without excitons, local fields, phonons or spin–orbit coupling", "program": "dft", "known_error": "We have no test on magnets, and in our tests on 54 other crystals with direct gaps over 1.2 eV, it missed the refractive index measured below the gap by 3% on average."}, "notes": ["In a magnet one shift for all transitions is crude, and those within an ion's own shell, which colour many such crystals, are missing. r²SCAN+U misplaces the f levels of Ce, so the transitions from or to them are unreliable.", "The onsets share the error of HSE06's gap. In our tests on 44 magnetic insulators of 3d metals, HSE06 missed the measured gap, mostly an edge of absorption, by 0.7 eV on average, and was usually too wide.", "The remaining notes are on the crystal's structure and ground state.", "In our tests on oxides, the gap in r²SCAN with a U missed measured ones by 0.5 eV on average, and was about as often too wide as too narrow.", "r²SCAN+U can choose the wrong magnetic order, or give one to a crystal that really has none."], "structure": {"cell": {"a": 6.207, "c": 7.906}, "sites": [["Rb", "2a", 0, 0, 0], ["Rb", "2c", 0, 0.5, 0.25], ["Ce", "2b", 0, 0, 0.5], ["Co", "2d", 0, 0.5, 0.75], ["O", "8g", 0.1446, 0.256, 0.6359]], "relaxed_in": "r²SCAN+U (U = 1 eV on Ce and 2.3 eV on Co)", "starting_structure": "a calculated one from the Alexandria database"}, "values": {"refractive_index_at_long_wavelengths": 1.88, "electronic_permittivity": 3.54, "refractive_index_at_589_nm": 1.97, "refractive_index_at_589_nm_by_polarisation": {"across c": 1.99, "along c": 1.94}, "birefringence_at_long_wavelengths": 0.041, "birefringence_at_589_nm": 0.044, "abbe_number": 9.1, "onset_of_direct_absorption_at_1_per_μm_eV": 2.86, "onset_above_band_gap_eV": 0.09, "onset_of_direct_absorption_at_10_per_μm_eV": 3.06, "direct_absorption_at_589_nm_per_μm": 0, "efficiency_of_an_ideal_solar_cell_0.5_μm_thick_by_direct_absorption_percent": 6.2}, "ground_state": {"method": "r²SCAN+U", "program": "dft", "energy_above_hull_meV_per_atom": 99, "magnetic_order": "antiferromagnetic"}, "notes_on_the_results": {"notes": ["Every transition is moved up by 1.21 eV, which makes the least direct gap 2.81 eV, as in HSE06. The band gap in HSE06 is 2.77 eV, and without phonons nothing is absorbed between the two.", "The transition across r²SCAN+U's least direct gap is forbidden or nearly so: its Kane energy 2|p|²/m is under 0.01 eV. No transition at that point up to 3.0 eV higher has a mean Kane energy of 1 eV.", "The polarisations' onsets lie close together: their spread, from where one reaches 1 per μm to where all do, is 0.01 eV.", "Up to 10 eV, the mean ε₂, smoothed by 0.1 eV, has peaks of 1.9 at 4.1 eV and 3.9 at 9.3 eV.", "Sunlight (AM1.5G) offers 3.4 mA/cm² above the band gap of 2.77 eV, of which a film 500 nm thick on a mirror, with no reflection at its front, absorbs 2.8. With only the radiative loss of a perfect absorber with that gap, a film's efficiency would be 6.2%."]}, "run_times": {"this_property": ["HSE06 single point (16 atoms, 32 k-points, spin-polarised): 3.0 min on 16 vCPUs (Intel Xeon).", "r²SCAN+U single point with independent-particle optics, 2 runs (16 atoms, 144 k-points, spin-polarised): 21 s (1 k-point for the optics, 60 empty bands) and 18 min (94 empty bands, k·p interpolation between the k-points) on 16 vCPUs.", "Together these used 5.7 vCPU-hours."]}}